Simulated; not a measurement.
{"formula": "BaGd2NiO5", "space_group": "Immm", "property": "magnetic ordering temperature, exchange couplings and magnons", "method": {"name": "r²SCAN+U (U = 2.4 eV on Ni) fit to collinear orders' energies, with a classical Monte Carlo", "program": "The DFT code and UppASD 6.0.2", "known_error": "On oxides and fluorides with a U it was mostly too low, and came within a quarter of the measured ordering temperature for 7 of 9 in our first test but only 1 of 11 in a second, where it gave 0.1 to 2 times the measured one, and it was far too high for a ferromagnetic iodide."}, "notes": ["The couplings are from the energies of collinear orders, with the relaxed crystal held. 14 runs were made, in cells of up to 18 atoms. The k-meshes have 32 to 64 points.", "The magnons are from linear spin-wave theory without anisotropy.", "The Curie–Weiss temperature is much rougher than an ordering temperature, and can have the wrong sign where couplings compete.", "A coupling's neighbours are the number of such pairs that an atom of its first site has, on average.", "The model lacks the coupling between spins two steps apart along a row of neighbours that repeats every 3.80 Å. Where other fits of ours had such a coupling, it made 23 of 149 otherwise stable orders unstable, so a spiral isn't ruled out for the crystal.", "With a U the couplings and magnons may still be too strong. Classical spins order too low, which can hide that in the temperature.", "The remaining notes are on the crystal's structure and ground state.", "In our tests on oxides, the gap in r²SCAN with a U missed measured ones by 0.5 eV on average, and was about as often too wide as too narrow.", "r²SCAN+U can choose the wrong magnetic order, or give one to a crystal that really has none."], "caution": "Some of these results are doubtful; see the notes after them.", "structure": {"cell": {"a": 3.799, "b": 5.823, "c": 11.474}, "sites": [["Ba", "2a", 0, 0, 0], ["Gd", "4j", 0.5, 0, 0.2969], ["Ni", "2c", 0.5, 0.5, 0], ["O", "2d", 0.5, 0, 0.5], ["O", "8l", 0, 0.2408, 0.3527]], "relaxed_in": "r²SCAN+U (U = 2.4 eV on Ni)", "starting_structure": "a measured one from the Crystallography Open Database"}, "values": {"neel_temperature_K": 52, "mean_field_temperature_K": 219, "curie_weiss_temperature_K": -18, "model_keeps_the_order": true, "magnon_bandwidth_meV": 67, "fastest_magnon_speed_km_per_s": 1.9, "slowest_magnon_speed_km_per_s": 0.39, "mean_spins_with_what_they_induce_μB": {"Gd": 7.0, "Ni": 2.0}, "chief_couplings": [{"pair": "Gd–Ni", "distance_Å": 3.01, "neighbours": 2, "spins": "half opposed", "J_meV": -1.5}, {"pair": "Gd–Ni", "distance_Å": 4.48, "neighbours": 2, "spins": "parallel", "J_meV": 2.9}, {"pair": "Gd–Gd", "distance_Å": 3.64, "neighbours": 4, "spins": "half opposed", "J_meV": -0.9}, {"pair": "Gd–Gd", "distance_Å": 3.8, "neighbours": 2, "spins": "opposed", "J_meV": -0.23}, {"pair": "Gd–Gd", "distance_Å": 4.66, "neighbours": 1, "spins": "opposed", "J_meV": -0.33}, {"pair": "Ni–Ni", "distance_Å": 3.8, "neighbours": 2, "spins": "opposed", "J_meV": -27.6}]}, "ground_state": {"method": "r²SCAN+U", "program": "dft", "energy_above_hull_meV_per_atom": 0, "magnetic_order": "antiferromagnetic"}, "notes_on_the_results": {"notes": ["They are fitted to E = −Σ J e·e over pairs of unit vectors, so a positive J favours parallel spins. There are 7 couplings, out to 5.8 Å, which take in those of longer bonds. Of the couplings, 1 is too small to tell from none, and taken as none. The fit misses the energies by 0.10 meV per spin, where those energies span 28 meV per spin.", "All of one atom's couplings add up to: Gd +6.67, Ni +67.0 meV. In such a sum each counts as positive where it favours this order. In the model, parallel spins lie 22 meV per spin above this order, with the structure held.", "In the model this order is stable against every small turn, so no spiral, canting or other order lies lower.", "Near its ordering temperature its more weakly coupled spins have lost most of their order, which loosens the ties among the rest. So that temperature is from a second Monte Carlo, on a larger sample that is shaped for the stiffness left there. It is only an estimate, and may be the temperature at which the order spreads across one of that sample's layers.", "With the same couplings, quantum spins that all had one S would have mean-field and Curie–Weiss temperatures (S + 1)/S times as large as these classical ones. But the model's moments differ in size, and if the real spins do too, no such factor holds."]}, "run_times": {"this_property": ["r²SCAN+U single point, 14 runs (spin-polarised): from 12 s (9 atoms, 64 k-points) to 73 s (18 atoms, 32 k-points) on 4 vCPUs (AMD EPYC), summing to 7.0 min.", "UppASD, classical Heisenberg Monte Carlo temperature scan with the model's ground state and spin waves (6 spins and 32 couplings per cell, supercells of some thousands of spins): 16 s on 16 vCPUs (Intel Xeon).", "UppASD, classical Heisenberg Monte Carlo temperature scan on a larger sample (a supercell of some tens of thousands of spins): 97 s on 16 vCPUs (Intel Xeon).", "Together these used 58 vCPU-minutes."]}}